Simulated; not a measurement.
{"fragment": "BH2N(C(CH3)(NCH3))(CH3)", "formula": "BC4H11N2", "face": "Ni(111)", "about": "Part of a network of reactions for the thermal atomic layer deposition of Ni on itself. The slab was cut from the crystal at rev-vdW-DF2's lattice (a = 3.497 Å), and is 6.1 Å thick, with its lowest 50% of atoms held. It's a magnet in rev-vdW-DF2, with up to 0.7 μB on an atom, and the learned potentials that proposed its structures take no spin. In rev-vdW-DF2's tests of this slab with Cl, CO and an adatom, a finer k-mesh than the energies' moved an energy of adsorption by up to 0.01 eV (0.8%), a wider cell (where the site was the same) by 0.007 eV (0.4%), and more held layers by 0.01 eV (0.6%), where the percentages are of those energies' mean size. r²SCAN+rVV10 makes the clean slab a stronger magnet than rev-vdW-DF2 does (0.81 μB an atom against 0.65), and can stand apart on it: counted from CH₄ and H₂, it puts a C atom 0.48 eV higher, against at most 0.13 on the pure metals without spin.", "method": "Plane-wave PAW DFT. rev-vdW-DF2 made the structures and vibrations, from starts that learned potentials proposed, and r²SCAN+rVV10, optB88-vdW and RPBE are single points on those structures. optB88-vdW is close kin to rev-vdW-DF2, so their agreement shows little, and RPBE has no dispersion, so it binds large fragments too weakly. A star marks what is adsorbed. Each fragment is alone in its cell on a clean face, where a film that grows is crowded and rough. Energies are electronic, with no zero-point energy unless they say so. The slab is Ni64, with its lowest 32 atoms held, in a cell of 0.85 nm² by 25 Å, with a dipole correction. Its k-mesh is 2×2 shifted for structures and 3×3 shifted for energies, which are extrapolated from a Gaussian smearing of 0.2 eV. Each energy had a search for lower electronic states. rev-vdW-DF2's also tested for a magnet, and the other methods have spin only where it found one. Free molecules and solids were relaxed in rev-vdW-DF2 too, in cells and meshes of their own, and each method has one cutoff for them and the slab. Atoms count as bonded within 1.22 times the sum of their covalent radii plus 0.1 Å, and hollows of different stacking aren't told apart. Wavenumbers are with the slab held still, so by the reduced mass the stretch of a bond to one of its atoms is too low, by up to about half where that atom is much the lighter.", "search": "The learned potential PET-MAD relaxed 112 starts, which were made by docking it at random sites. It then tried 96 changes to the lowest. Another learned potential relaxed 144 more starts. DFT relaxed 5 of the proposed structures.", "known_errors": ["Against 9 binding energies of H, O and small molecules on Ru, Rh and Ir, derived from measurements, the mean absolute error was 0.33 eV (29% of the mean size) in rev-vdW-DF2, 0.49 (43%) in r²SCAN+rVV10, 0.33 (29%) in optB88-vdW and 0.29 (25%) in RPBE. In rev-vdW-DF2, all of them were too strong. RPBE's error is mostly that of NH₃ and two alkanes, which it binds too weakly or not at all. In rev-vdW-DF2, 7 differences between them of over 0.2 eV (0.61 on average) were 25% off, and 100% had the right sign. So rev-vdW-DF2 missed our pass mark (0.2 eV and 25%, with differences under 50% off and 85% right in sign). Trends between faces are barely tested. No measured case had a halogen, a precursor or a large ligand, or was on Mo or a compound.", "A random 75 early fragments were searched again, about three times as hard and from another seed. In rev-vdW-DF2 that found a state over 0.1 eV lower (3% of a mean formation energy) in 6 of them, by at most 0.8 eV. The larger ones among them had had about 50 to 65 starts on PET-MAD, where later ones have 112."], "first_starts_that_became_something_else_on_PET-MAD": {"BHN(C(CH3)(NCH3))(CH3)* + H*": 23, "BN(C(CH3)(NCH3))(CH3)* + 2 H*": 3, "cyclo[BC(CH3)(NCH3)N(CH3)]* + 2 H*": 1}, "adsorption_energy_eV": {"reaction": "BH2N(C(CH3)(NCH3))(CH3)(g) → BH2N(C(CH3)(NCH3))(CH3)*", "rev-vdW-DF2": -2.34, "r²SCAN+rVV10": -2.85, "optB88-vdW": -2.31, "RPBE": -0.52, "range": "2.33 eV, 116% of their mean size (0.54 eV without RPBE)", "signs": "agree"}, "formation_energy_eV": {"reaction": "BH3(g) + 2 NH3(g) + 4 CH4(g) → BH2N(C(CH3)(NCH3))(CH3)* + 7 H2(g)", "rev-vdW-DF2": 0.76, "r²SCAN+rVV10": 0.93, "optB88-vdW": 0.78, "RPBE": 3.53, "range": "2.77 eV, 185% of their mean size (0.17 eV without RPBE)", "signs": "agree"}, "desorption": {"about": "Whole, by detailed balance with an ideal gas, assuming that every collision sticks with no barrier, on 15 sites a nm². It may react sooner. The adsorbate's atoms vibrate harmonically on a rigid slab, with imaginary modes and those under 50 cm⁻¹ raised to that, which understates the entropy of what is loosely bound.", "°C": [200, 300, 400], "rev-vdW-DF2_zero_point_change_on_adsorbing_eV": 0.01, "free_energy_of_adsorption_at_10_Pa_eV": {"rev-vdW-DF2": [-0.83, -0.52, -0.21], "r²SCAN+rVV10": [-1.34, -1.03, -0.72], "optB88-vdW": [-0.81, -0.49, -0.18]}, "log10_rate_constant_per_s": {"rev-vdW-DF2": [-5.0, -0.7, 2.3], "r²SCAN+rVV10": [-10.4, -5.2, -1.5], "optB88-vdW": [-4.7, -0.4, 2.5], "range": [5.7, 4.8, 4.0]}, "unbound_at_this_structure_or_too_weakly_bound_for_a_rate_in": ["RPBE"]}, "in_rev-vdW-DF2": {"bonded": "B to 3 Ni; H to 1 Ni (×2); N to 1 Ni (×2)", "bonds_to_the_slab_Å": {"B1–Ni(s)": [2.02, 2.05, 2.11], "H2–Ni(s)": [1.69], "H3–Ni(s)": [1.67], "N4–Ni(s)": [2.22], "N14–Ni(s)": [1.96]}, "own_bonds_Å": {"B1–H2": 1.3, "B1–H3": 1.3, "B1–N4": 1.51, "N4–C5": 1.48, "N4–C9": 1.4, "C9–C10": 1.5, "C9–N14": 1.31, "N14–C15": 1.47}, "bader_charge_e": -0.24, "bader_charges_e": {"B1": 1.28, "N4": -1.33, "C5": 0.31, "C9": 0.98, "C10": 0.02, "N14": -1.09, "C15": 0.31}, "work_function_eV": {"clean": 5.33, "with_it": 3.4}, "d_band_centre_of_the_bonded_atoms_when_clean_eV": -1.46, "moment_of_the_cell_μB": {"clean": 41.45, "with_it": 40.59}, "largest_move_of_a_slab_atom_Å": 0.19, "wavenumbers_cm-1": "59 90 95 113 120 185 196 215 228 281 319 361 414 431 465 492 552 580 689 745 858 913 978 996 1017 1073 1090 1100 1103 1143 1169 1246 1310 1354 1371 1401 1402 1414 1424 1434 1442 1457 1551 1831 1884 2891 2916 2945 2952 2975 2987 3003 3009 3084", "poses_and_their_eV_above_it_on_the_structures_mesh": [["B to 3 Ni; H to 1 Ni (×2); N to 1 Ni (×2)", 0.0], ["B to 3 Ni; H to 1 Ni (×2); N to 1 Ni (×2)", 0.02], ["B to 3 Ni; H to 1 Ni; N to 1 Ni; C to 1 Ni; N to 2 Ni", 0.1], ["B to 3 Ni; H to 1 Ni (×2); N to 1 Ni (×2)", 0.21]], "structure_Å": "B1 0.00 0.00 1.51; H2 -1.12 0.60 1.75; H3 -0.09 -1.28 1.72; N4 1.14 0.63 2.28; C5 0.87 1.92 2.94; H6 0.52 1.77 3.98; H7 0.07 2.43 2.38; H8 1.76 2.57 2.93; C9 2.16 -0.16 2.81; C10 2.72 0.25 4.14; H11 3.56 -0.38 4.44; H12 3.07 1.29 4.09; H13 1.95 0.20 4.93; N14 2.60 -1.19 2.13; C15 3.47 -2.16 2.82; H16 3.40 -3.12 2.29; H17 4.52 -1.84 2.80; H18 3.15 -2.33 3.86; Ni(s) 0.02 -1.41 0.06; Ni(s) -1.23 0.81 0.08; Ni(s) 1.30 0.82 0.07; Ni(s) 2.53 -1.37 0.19"}, "run_times": ["a search for a fragment's poses with the learned potential PET-MAD (82 atoms): 1,046 s on 16 vCPUs (Intel Xeon).", "relaxations with a learned potential, and not DFT (82 atoms): 32 s on one shared H100.", "rev-vdW-DF2 relaxation of a slab, 6 runs (64 to 82 atoms): 78 to 1,141 s each on 16 vCPUs (AMD EPYC, Intel Xeon).", "rev-vdW-DF2 single point on a slab, with a search for lower electronic states, 3 runs (64 to 82 atoms): 123 to 238 s each on 16 vCPUs (AMD EPYC).", "r²SCAN+rVV10 single point on a slab, with a search for lower electronic states, 2 runs (64 to 82 atoms): 859 to 897 s each on 16 vCPUs (AMD EPYC, Intel Xeon).", "optB88-vdW single point on a slab, with a search for lower electronic states, 2 runs (64 to 82 atoms): 417 to 463 s each on 16 vCPUs (Intel Xeon).", "RPBE single point on a slab, with a search for lower electronic states, 2 runs (64 to 82 atoms): 187 to 200 s each on 16 vCPUs (AMD EPYC, Intel Xeon).", "rev-vdW-DF2 force constants of an adsorbate by finite differences in the DFT code, 3 runs (82 atoms): 931 to 1,610 s each on 16 vCPUs (AMD EPYC, Intel Xeon)."]}